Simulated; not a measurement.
{"material": "amorphous Sb₅₅Te₃₈Se₇", "family": "selector and phase-change alloys", "design": {"base": "Sb", "second": "Te", "second_percent": 38, "third": "Se", "third_percent": 7, "fourth": null, "fourth_percent": 0}, "nominal_atomic_percent": {"Sb": 55.0, "Se": 7.0, "Te": 38.0}, "method": "One cell of this glass, which learned potentials quenched from the melt and DFT then relaxed. One cell's values scatter about the glass's. The melts were cooled under a load, which was chosen to bring six trial glasses near their measured densities. So fast a quench leaves more disorder than a real glass has, and the composition may really crystallise or unmix. VASP then calculated the cells in r²SCAN+rVV10 at one k-point, without spin. A cell counts as relaxed if no force is over 0.15 eV/Å. A learned potential proposes how the ions follow a strain or a field, and directions in which it slides are pinned. That can leave one cell's modulus a fifth too high. The moduli are Voigt's averages, an upper bound. Neighbours are counted within 0.4 Å of the sum of their covalent radii but not across four-membered rings, and their means are over the atoms. The mean bond length averages each kind of bond's median. The formation energy is from the elements' crystals and molecules, whose runs had their own cutoff and k-meshes, with no correction. The electrons' responses are plain r²SCAN's. The spectrum is of independent electrons on a finer mesh, with the empty bands raised by HSE06's shift. Tauc's line is fitted where α is 100,000 to 400,000 per cm. The index is at 1550 nm, from that spectrum alone. The index leaves out the defects' absorption, below the Tauc gap or under 0.25 eV in r²SCAN. A nearly gapless cell's index can be a fifth from the others'.", "check_against_measurements": {"summary": "Against measurements on chalcogenide films and glasses, this method's mean error, and its root-mean-square error in a change, were: density 3% low and 4% (32 cases, and 1 with no value); Young's modulus 14% low and 20% (32 cases); index 7% high and 11% (18 cases); dielectric constant κ 4% high and 24% (8 cases, and 2 with no value); Tauc gap 22% low and 29% (27 cases). Over amorphous materials of all sorts, they were 1% high and 2% for 50 bond lengths, and 1% high and 13% for 53 coordination numbers. Between like materials the Tauc gap did no better than predicting no change. There were too few cases to judge dielectric constant κ. No formation energy or thermal conductivity was compared.", "properties": {"density": {"bar": "met", "least_change_taken_as_resolved": "10%"}, "Young's modulus": {"bar": "missed, with an error in a change of 20%, against a bar of 13% and 44% for predicting no change", "least_change_taken_as_resolved": "22%"}, "refractive index": {"bar": "missed, with an error in a change of 11%, against a bar of 3.5% and 22% for predicting no change", "least_change_taken_as_resolved": "13%"}, "mean bond length": {"bar": "missed, with an error in a change of 2.7% among films, against a bar of 2% and 22% for predicting no change", "least_change_taken_as_resolved": "4%"}, "mean coordination number": {"bar": "missed, with an error in a change of 13% (15% among films), against a bar of 10% and 69% for predicting no change", "least_change_taken_as_resolved": "17%"}}, "failed": {"Tauc gap, between like materials": "an error in a change of 29%, against a bar of 9% and 24% for predicting no change"}}, "atoms_in_the_cell": {"Sb": 54, "Se": 7, "Te": 37}, "density_g_per_cm3": 5.944, "youngs_modulus_gpa": 27.488, "mean_coordination": 2.633, "mean_bond_length_angstrom": 2.867, "formation_energy_ev_per_atom": 0.004, "bulk_modulus_gpa": 18.456, "shear_modulus_gpa": 10.979, "failures": [], "structure_from_the_learned_potential": {"cubic_cell_side_angstrom": 14.766, "positions_angstrom": {"Sb": [[0.877, 3.729, 14.677], [4.065, 7.601, 12.693], [1.569, 5.158, 3.551], [7.752, 2.068, 13.453], [13.592, 7.989, 3.94], [10.617, 13.949, 4.775], [10.215, 6.715, 3.791], [12.596, 4.531, 9.044], [13.657, 0.229, 2.338], [13.486, 4.456, 4.893], [10.719, 13.248, 7.816], [1.961, 10.877, 14.574], [11.627, 4.087, 1.857], [13.894, 7.07, 9.702], [8.201, 14.724, 7.733], [3.328, 1.025, 2.453], [1.237, 13.084, 12.641], [11.92, 1.132, 8.408], [4.182, 14.248, 6.175], [4.815, 13.625, 13.776], [3.182, 1.792, 12.221], [4.129, 5.757, 2.258], [12.133, 8.668, 0.204], [10.011, 4.856, 10.569], [9.743, 0.353, 0.799], [0.491, 5.802, 11.956], [12.283, 14.763, 11.941], [7.962, 3.275, 9.353], [1.562, 6.435, 8.17], [6.728, 11.751, 5.24], [7.343, 13.765, 1.698], [1.305, 2.173, 9.998], [12.255, 1.702, 4.403], [6.772, 10.185, 10.649], [11.215, 5.414, 6.52], [7.898, 6.453, 12.325], [9.23, 2.572, 2.583], [8.815, 10.561, 8.644], [12.288, 10.526, 11.163], [3.242, 3.308, 5.707], [10.075, 5.232, 14.348], [6.693, 10.377, 14.655], [8.609, 9.347, 12.718], [11.399, 13.169, 2.133], [14.003, 0.66, 6.464], [1.676, 10.763, 6.224], [1.492, 10.672, 10.449], [7.085, 4.76, 6.155], [10.819, 10.918, 13.691], [7.868, 9.171, 6.32], [5.889, 7.44, 10.358], [10.281, 9.455, 4.809], [4.968, 9.756, 2.774], [0.935, 12.372, 3.851]], "Se": [[10.393, 3.188, 12.586], [7.717, 3.779, 0.718], [1.226, 2.631, 2.31], [2.089, 0.518, 4.728], [5.411, 1.229, 14.657], [7.267, 12.841, 13.58], [1.615, 0.581, 13.943]], "Te": [[13.397, 12.702, 5.589], [6.15, 7.16, 14.568], [2.771, 4.918, 10.378], [3.893, 12.254, 2.129], [14.149, 10.753, 8.639], [3.082, 8.792, 9.054], [2.256, 13.048, 7.832], [12.183, 6.689, 12.921], [14.339, 14.386, 10.043], [5.207, 2.789, 3.576], [1.314, 7.658, 5.171], [12.791, 2.017, 0.297], [8.388, 6.463, 8.004], [8.47, 11.199, 2.152], [0.373, 9.202, 12.684], [4.157, 10.5, 12.756], [4.45, 5.806, 6.481], [10.489, 12.775, 10.786], [3.619, 4.574, 14.525], [8.37, 0.683, 10.468], [12.356, 8.523, 6.5], [7.442, 6.258, 3.761], [14.132, 10.416, 2.472], [13.405, 12.934, 13.852], [7.832, 14.6, 4.492], [0.289, 3.677, 7.123], [13.96, 3.228, 11.525], [4.38, 9.784, 5.619], [9.559, 7.889, 1.156], [0.005, 6.08, 1.297], [2.859, 8.304, 1.626], [4.184, 14.207, 11.035], [6.266, 12.64, 7.951], [10.597, 8.663, 9.781], [4.446, 1.776, 7.817], [9.954, 2.698, 6.789], [6.294, 3.9, 11.77]]}}, "structure_relaxed_by_dft": {"cubic_cell_side_angstrom": 14.904, "positions_angstrom": {"Sb": [[0.832, 3.768, 0.085], [4.042, 7.703, 13.056], [1.568, 5.279, 3.666], [7.703, 2.126, 13.529], [13.67, 8.348, 4.0], [10.723, 14.288, 4.909], [10.322, 6.962, 3.883], [12.637, 4.533, 9.167], [13.797, 0.32, 2.374], [13.533, 4.635, 5.153], [10.829, 13.373, 7.945], [1.888, 11.01, 14.702], [11.707, 3.98, 1.792], [14.008, 7.065, 9.741], [8.286, 14.834, 7.864], [3.279, 1.014, 2.416], [1.141, 13.23, 12.806], [12.083, 1.08, 8.492], [4.268, 14.389, 6.296], [4.911, 13.731, 13.907], [3.265, 1.802, 12.321], [4.118, 5.885, 2.306], [12.372, 8.673, 0.155], [10.068, 4.962, 10.632], [9.763, 0.239, 0.713], [0.535, 5.848, 11.999], [12.291, 14.812, 12.085], [8.106, 3.357, 9.259], [1.522, 6.451, 8.159], [6.762, 11.735, 5.389], [7.434, 13.756, 1.765], [1.461, 2.241, 10.046], [12.416, 1.931, 4.437], [6.855, 10.223, 10.82], [11.224, 5.362, 6.783], [7.823, 6.326, 12.494], [9.266, 2.526, 2.437], [8.889, 10.561, 8.777], [12.417, 10.659, 11.248], [3.266, 3.242, 5.699], [10.237, 5.147, 14.394], [6.84, 10.371, 14.776], [8.748, 9.253, 12.76], [11.477, 13.46, 2.292], [14.138, 0.689, 6.463], [1.641, 11.048, 6.183], [1.637, 10.763, 10.497], [7.098, 4.871, 6.005], [10.94, 10.867, 13.788], [7.976, 9.194, 6.406], [5.787, 7.499, 10.649], [10.35, 9.708, 4.854], [5.016, 9.858, 2.645], [1.074, 12.632, 3.722]], "Se": [[10.441, 3.17, 12.562], [7.781, 3.849, 0.632], [1.168, 2.634, 2.47], [2.16, 0.437, 4.766], [5.563, 1.141, 14.9], [7.358, 12.865, 13.75], [1.66, 0.57, 14.049]], "Te": [[13.589, 12.93, 5.476], [6.204, 7.138, 14.805], [2.828, 4.917, 10.307], [3.873, 12.38, 2.144], [14.404, 10.865, 8.73], [3.119, 8.799, 9.111], [2.288, 13.187, 7.915], [12.435, 6.64, 13.043], [14.345, 14.581, 10.179], [5.212, 2.663, 3.614], [1.243, 7.827, 5.172], [12.9, 1.969, 0.227], [8.113, 6.428, 8.114], [8.623, 11.188, 2.117], [0.391, 9.39, 12.761], [4.186, 10.566, 12.948], [4.449, 5.816, 6.306], [10.521, 12.844, 10.88], [3.595, 4.529, 14.793], [8.554, 0.765, 10.538], [12.453, 8.851, 6.583], [7.525, 6.594, 3.784], [14.356, 10.615, 2.38], [13.461, 12.992, 13.992], [7.957, 14.721, 4.51], [0.307, 3.684, 7.199], [14.318, 3.221, 11.749], [4.359, 10.023, 5.546], [9.847, 7.799, 1.192], [14.872, 6.126, 1.448], [2.85, 8.399, 1.605], [4.43, 14.437, 11.167], [6.31, 12.723, 8.067], [10.743, 8.733, 9.886], [4.495, 1.825, 7.891], [9.972, 2.705, 6.838], [6.203, 3.862, 11.822]]}}, "run_times": ["melt and quench on a learned NEP in LAMMPS, and an anneal on PET-MAD-S 1.6, 6 runs (98 to 102 atoms): 1,082 to 1,608 s each on 4 vCPUs (AMD EPYC).", "r²SCAN+rVV10 relaxation in VASP, 3 runs (98 to 102 atoms): 667 to 1,516 s each on 16 vCPUs (AMD EPYC, Intel Xeon).", "r²SCAN response to a field in VASP (102 atoms): 3,274 s on 16 vCPUs (Intel Xeon).", "r²SCAN+rVV10 force constants in VASP (102 atoms): 1,073 s on 16 vCPUs (AMD EPYC).", "r²SCAN+rVV10 elastic constants in VASP, 3 runs (98 to 102 atoms): 1,074 to 1,442 s each on 16 vCPUs (AMD EPYC, Intel Xeon).", "HSE06 levels in VASP (102 atoms): 177 s on 16 vCPUs (AMD EPYC).", "r²SCAN optical spectrum in VASP (102 atoms): 394 s on 16 vCPUs (Intel Xeon)."]}